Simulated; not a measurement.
{"fragment": "O", "formula": "O", "covered_by": "Cl*, 10 in the cell, or 8.9 a nm²", "face": "Mo(110)", "about": "Part of a network of reactions for the thermal atomic layer deposition of Mo on itself. The slab was cut from the crystal at rev-vdW-DF2's lattice (a = 3.149 Å), and is 6.7 Å thick, with its lowest 50% of atoms held. In rev-vdW-DF2's tests of this slab with Cl, CO and an adatom, a finer k-mesh than the energies' moved an energy of adsorption by up to 0.03 eV (1.5%), a wider cell (where the site was the same) by 0.02 eV (0.8%), and more held layers by 0.02 eV (0.9%), where the percentages are of those energies' mean size. ", "method": "Plane-wave PAW DFT in our DFT code. rev-vdW-DF2 made the structures and vibrations, from starts that learned potentials proposed, and r²SCAN+rVV10, optB88-vdW and RPBE are single points on those structures. optB88-vdW is close kin to rev-vdW-DF2, so their agreement shows little. RPBE has no dispersion, so it binds large fragments too weakly, to the slab and to each other. A star marks what is adsorbed. Energies are electronic, with no zero-point energy unless they say so. PET-MAD ran with D3 dispersion. The slab is Mo64, with its lowest 32 atoms held, in a cell of 1.12 nm² by 22.5 Å, with a dipole correction. Its k-mesh is 2×2 shifted for structures and 3×3 for energies, which are extrapolated from a Gaussian smearing of 0.2 eV. Each energy had a search for lower electronic states. rev-vdW-DF2's also tested for a magnet, and the other methods have spin only where it found one. In a bond or a structure the slab's atoms are marked (s) and the layer's (l), and z is from the slab's highest atom under the layer alone. Atoms count as bonded within 1.22 times the sum of their covalent radii plus 0.1 Å, and hollows of different stacking aren't told apart. Wavenumbers are with the slab held still, so by the reduced mass the stretch of a bond to one of its atoms is too low, by up to about half where that atom is much the lighter. The layer is held still too, so the stretch of a heavy atom's bond to one of its light atoms can be several times too low. The layer's copies are spectators, and whatever the equation names is added to them. Every structure has that same count, which stay whole on the slab but are arranged anew, and its energy is taken against the layer alone, as its own search arranged it, which needn't be the lowest way. What is added can squeeze the spectators into the rest of a small cell, which can cost more than on a wide face at this coverage. Only a metal atom that is added, bare or in a complex, may bond to spectators, and not if one of its ligands is their like. Any other bond to one counts as another species, and so as another step. Whether such a layer would form, or last at a process's temperature, isn't tested here.", "the_layer_alone_in_rev-vdW-DF2": {"copies_by_their_bonds": {"Cl to 3 Mo": 10}}, "known_errors": ["Against 9 binding energies of H, O and small molecules on Ru, Rh and Ir, derived from measurements, the mean absolute error was 0.33 eV (29% of the mean size) in rev-vdW-DF2, 0.49 (43%) in r²SCAN+rVV10, 0.33 (29%) in optB88-vdW and 0.29 (25%) in RPBE. In rev-vdW-DF2, all of them were too strong. RPBE's error is mostly that of NH₃ and two alkanes, which it binds too weakly or not at all. In rev-vdW-DF2, 7 differences between them of over 0.2 eV (0.61 on average) were 25% off, and 100% had the right sign. So rev-vdW-DF2 missed our pass mark (0.2 eV and 25%, with differences under 50% off and 85% right in sign). Trends between faces are barely tested. No measured case had a halogen, a precursor or a large ligand, or was on Mo or a compound.", "That check is of clean faces. Among spectators only two values were checked, water's binding among O on Ru and CO's barrier to burning among O on Rh (with 0.44 of a layer, against the measured 0.5), and the mean absolute error was 0.18 eV (20% of the mean size) in rev-vdW-DF2, 0.33 (37%) in r²SCAN+rVV10, 0.18 (21%) in optB88-vdW and 0.27 (30%) in RPBE. These are too few for a pass.", "A lower arrangement may exist. A fragment that is no step's reactant has seldom had such a start.", "Of 161 random states and tops on covered faces, a search twice as long from another seed found one lower by over 0.1 eV for 29 (18%), by 1.12 eV at most, and only a higher one for 25. It found one for 1 of the 2 that had none.", "In 14 random cases with no spin in the narrower cells, VASP's r²SCAN+rVV10 gave the saddles' heights over their two ends within 0.008 eV of this program's on average (1.0% of their mean size), and 0.04 eV at worst."], "search": "The learned potential PET-MAD relaxed 56 starts, and then 32 changes to the lowest. Another learned potential relaxed the lowest again. DFT relaxed 4 of the proposed structures.", "reaction": "H2O(g) → O* + H2(g)", "its_energy_eV": {"covered": {"rev-vdW-DF2": -0.97, "r²SCAN+rVV10": -1.14, "optB88-vdW": -1.0, "RPBE": -0.29, "range": "0.85 eV, 100% of their mean size (0.17 eV without RPBE)", "signs": "agree"}, "clean": {"rev-vdW-DF2": -1.82, "r²SCAN+rVV10": -1.92, "optB88-vdW": -1.91, "RPBE": -1.41}}, "rise_from_the_clean_face_eV": {"rev-vdW-DF2": 0.86, "r²SCAN+rVV10": 0.78, "optB88-vdW": 0.91, "RPBE": 1.12, "range": "0.34 eV, 37% of their mean size (0.13 eV without RPBE)", "signs": "agree"}, "in_rev-vdW-DF2": {"bonded": "O to 3 Mo", "bonded_on_the_clean_face": "O to 3 Mo", "bonds_to_the_slab_Å": {"O1–Mo(s)": [2.01, 2.04, 2.04]}, "bader_charge_e": -1.03, "work_function_eV": {"the_layer_alone": 4.63, "with_it": 4.68}, "wavenumbers_cm-1": "408 433 529", "to_the_nearest_spectators_Å": ["O1–Cl(l) 3.00", "O1–Cl(l) 3.02", "O1–Cl(l) 3.13"], "structure_Å": "O1 0.00 0.00 1.00; Mo(s) -0.28 -1.67 -0.15; Mo(s) -1.25 0.91 -0.29; Mo(s) 1.45 0.97 -0.05; Cl(l) -2.33 1.72 1.77; Cl(l) 2.92 -0.11 1.74; Cl(l) -1.75 -2.47 1.78"}, "run_times": ["a search for a fragment's layers with the learned potential PET-MAD (80 atoms): 1,005 s on 16 vCPUs (AMD EPYC).", "anneals by molecular dynamics, and relaxations with a learned potential, and not DFT (74 atoms): 76 s on one shared H100.", "relaxations with a learned potential, and not DFT, 2 runs (74 to 75 atoms): 2 s each on one shared H100.", "rev-vdW-DF2 relaxation of a slab in our DFT code, 9 runs (74 to 75 atoms): 46 to 102 s each on 16 vCPUs (AMD EPYC).", "rev-vdW-DF2 single point on a slab in our DFT code, with a search for lower electronic states, 3 runs (74 to 75 atoms): 24 to 281 s each on 16 vCPUs (AMD EPYC).", "a search for a fragment's poses with the learned potential PET-MAD (65 atoms): 39 s on 16 vCPUs (AMD EPYC).", "a search for a fragment's poses among spectators with the learned potential PET-MAD (75 atoms): 206 s on 16 vCPUs (AMD EPYC).", "r²SCAN+rVV10 single point on a slab in our DFT code, with a search for lower electronic states, 2 runs (74 to 75 atoms): 142 to 146 s each on 16 vCPUs (AMD EPYC).", "optB88-vdW single point on a slab in our DFT code, with a search for lower electronic states, 2 runs (74 to 75 atoms): 40 s each on 16 vCPUs (AMD EPYC).", "RPBE single point on a slab in our DFT code, with a search for lower electronic states, 2 runs (74 to 75 atoms): 28 to 34 s each on 16 vCPUs (AMD EPYC).", "rev-vdW-DF2 force constants of an adsorbate by finite differences in our DFT code (75 atoms): 97 s on 16 vCPUs (AMD EPYC)."]}